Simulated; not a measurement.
{"formula": "BaBi2Se4", "space_group": "Cmcm", "property": "electric field gradients and quadrupole couplings", "method": {"name": "r²SCAN+rVV10", "program": "dft", "known_error": "In our tests on 74 crystals, 83 quadrupole couplings of various elements lay typically 10% from the measured ones, and within 25% four times in five, though small ones can be far off."}, "notes": ["The gradients are for atoms at rest. Vzz is the tensor's principal value of largest size. A coupling is the size of eQVzz/h, for the isotope's tabulated quadrupole moment Q (Stone, IAEA, INDC(NDS)-0833, 2021, and for Bi arXiv:2503.19488). A site's number counts its element's sites in the structure's order. The gradients are calculated with harder PAW data than usual, which can change the gradients at elements other than Bi by about a tenth.", "Spin–orbit coupling is left out, which can move the gradients at and beside Bi. In our tests it moved some heavy elements' by next to nothing, and Bi's in Bi₂Se₃ by over half.", "The remaining notes are on the crystal's structure and ground state.", "The ground state's two gaps alone don't show whether spin–orbit coupling has inverted the bands.", "Without spin–orbit coupling, the gap in r²SCAN+rVV10 of a compound of Pb, Bi or Po can be far wider than the real one, as it is in PbTe and Bi₂Te₃.", "With spin–orbit coupling a gap in r²SCAN+rVV10 is usually too narrow, unless the bands are inverted, so it needn't be nearer the real one than the gap without."], "caution": "The crystal's structure or ground state is in some doubt; see the notes after the results.", "structure": {"cell": {"a": 4.261, "b": 13.914, "c": 14.407}, "sites": [["Ba", "4c", 0, 0.1114, 0.25], ["Bi", "8f", 0, 0.3655, 0.0689], ["Se", "4a", 0, 0, 0], ["Se", "4c", 0, 0.4427, 0.25], ["Se", "8f", 0, 0.2687, 0.6146]], "relaxed_in": "r²SCAN+rVV10", "starting_structure": "a calculated one from the Alexandria database"}, "values": {"sites": {"Ba": {"Vzz_1e21_V_per_m2": 7.38, "asymmetry": 0.03, "isotope": "137Ba", "quadrupole_coupling_size_MHz": 42.1, "highest_NQR_line_MHz": 21.1}, "Bi": {"Vzz_1e21_V_per_m2": -13.9, "asymmetry": 0.09, "Vzz_axis": "towards a neighbouring Se", "isotope": "209Bi", "quadrupole_coupling_size_MHz": 142, "highest_NQR_line_MHz": 23.6}, "Se1": {"Vzz_1e21_V_per_m2": -22.7, "asymmetry": 0.04}, "Se2": {"Vzz_1e21_V_per_m2": 23.2, "asymmetry": 0.7}, "Se3": {"Vzz_1e21_V_per_m2": -9.3, "asymmetry": 0.5}}}, "ground_state": {"method": "r²SCAN+rVV10", "program": "dft", "energy_above_hull_meV_per_atom": 39, "magnetic_order": "none"}, "notes_on_the_results": {"notes": ["Among the atoms of Bi, Vzz lies along 2 different directions.", "By Löwdin's projections, Bi's p orbital along the axis of Vzz holds 0.77 electrons, and the two across it 0.74 each on average. These counts move charge from anions to cations, so they compare only between sites with like neighbours, and to about 0.03 electron. In our tests an imbalance of under 0.2 electron followed the gradient poorly.", "The remaining notes are on the crystal's structure and ground state.", "The crystal lies 39 meV per atom above another structure of this formula, one built by analogy with a form of BaBi₂S₄, in space group P-6."]}, "run_times": {"this_property": ["r²SCAN+rVV10 single point with electric field gradients (14 atoms, 96 k-points, 800 eV cutoff): 2.9 min on 4 vCPUs (AMD EPYC).", "r²SCAN+rVV10 single point (14 atoms, 96 k-points): 53 s on 4 vCPUs (AMD EPYC).", "Together these used 15 vCPU-minutes."]}}